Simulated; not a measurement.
{"formula": "CaCuGe2O6", "space_group": "C2/c", "property": "dielectric response", "method": {"name": "r²SCAN finite displacements for the vibrations and the Born charges, by forces and Berry phases, and HSE06 perturbation theory for the electronic permittivity, at 0 K, in its magnetic order", "program": "dft", "known_error": "In our tests of this method on magnetic insulators in which HSE06 gave a value, most of them with a U, the electronic permittivity was typically 5% from the measured one (12 crystals, whose mean errors reached 10%), and the static one typically 7% (15, many measured at room temperature, whose mean errors reached 21%)."}, "notes": ["Perturbation theory here doesn't take r²SCAN with spin, so the electronic permittivity is HSE06's, on the same structure.", "The indices and the reflectance, at normal incidence, hold well below the gap and above the vibrations, and the polarisability is by Clausius and Mossotti's relation. A single permittivity is a mean over directions, and the single index and the reflectance follow from the mean electronic permittivity. The principal indices are listed lowest first, and the birefringence is their spread.", "Tensors have x along a and y in the plane of a and b, and a Born tensor is that of the atom at its site's listed position, with a row for each direction of the field. An element's sites are numbered in the structure's order.", "The listed frequencies are harmonic, at Γ and transverse, with each degenerate set given once. Stability away from Γ wasn't calculated.", "The remaining notes are on the crystal's structure and ground state.", "A real form can lie above another if it is made at high pressure or temperature. DFT can also misrank two forms, as r²SCAN puts rutile above anatase, and hcp Co above bcc.", "r²SCAN can choose the wrong magnetic order, or give one to a crystal that really has none."], "caution": "Some of these results are doubtful; see the notes after them.", "values": {"static_permittivity": 10.2, "electronic_permittivity": 3.43, "ionic_permittivity": 6.73, "refractive_index": 1.85, "principal_refractive_indices": [1.824, 1.829, 1.899], "birefringence": 0.075, "reflectance_below_the_gap": 0.089, "electronic_polarisability_Å3_per_formula_unit": 12.8, "static_permittivity_tensor": [[11.4, 0, 0.15], [0, 9.97, 0], [0.15, 0, 9.13]], "electronic_permittivity_tensor": [[3.43, 0, 0.13], [0, 3.35, 0], [0.13, 0, 3.5]], "born_charges_e": [{"site": "Ca", "mean": 2.47, "tensor": [[2.41, 0, 0.06], [0, 2.35, 0], [0.08, 0, 2.64]]}, {"site": "Cu", "mean": 2.23, "tensor": [[2.22, 0, 0.35], [0, 2.1, 0], [0.17, 0, 2.36]]}, {"site": "Ge", "mean": 3.39, "tensor": [[3.24, -0.41, 0.11], [0.18, 3.33, -0.17], [0.26, -0.04, 3.59]]}, {"site": "O1", "mean": -1.86, "tensor": [[-2.1, 0.03, -0.45], [0.08, -1.56, -0.03], [-0.35, -0.05, -1.91]]}, {"site": "O2", "mean": -1.88, "tensor": [[-1.82, 0.62, -0.21], [0.39, -2.05, 0.21], [-0.29, 0.16, -1.78]]}, {"site": "O3", "mean": -1.99, "tensor": [[-1.64, -0.27, 0.34], [-0.14, -1.94, 0.6], [0.25, 0.68, -2.4]]}], "infrared_active_frequencies_cm-1": [119, 126, 140, 170, 189, 207, 215, 233, 247, 256, 272, 279, 303, 324, 341, 343, 397, 429, 467, 486, 498, 716, 744, 750, 804, 806, 838], "permittivity_that_each_adds": [0.37, 0.45, 0.48, 0.41, 0.99, 0.44, 0.0, 0.04, 0.05, 0.09, 0.1, 0.12, 0.38, 0.19, 0.9, 0.54, 0.0, 0.28, 0.01, 0.03, 0.16, 0.21, 0.06, 0.28, 0.13, 0.02, 0.0], "other_optical_frequencies_cm-1": [86, 96, 132, 135, 139, 152, 170, 177, 177, 207, 229, 253, 262, 277, 291, 301, 353, 373, 376, 409, 440, 475, 506, 541, 720, 730, 784, 789, 820, 841], "highest_polar_longitudinal_frequency_cm-1": 873}, "structure": {"cell": {"a": 10.281, "b": 9.068, "c": 5.373, "beta": 107.49}, "sites": [["Ca", "4e", 0, 0.197, 0.25], ["Cu", "4e", 0, 0.5955, 0.25], ["Ge", "8f", 0.2181, 0.0988, 0.7879], ["O", "8f", 0.105, 0.4055, 0.1171], ["O", "8f", 0.1422, 0.2623, 0.6626], ["O", "8f", 0.1428, 0.028, 0.0226]], "relaxed_in": "r²SCAN", "starting_structure": "a measured one from the Crystallography Open Database"}, "ground_state": {"method": "r²SCAN", "program": "dft", "energy_above_hull_meV_per_atom": 49, "magnetic_order": "antiferromagnetic"}, "notes_on_the_results": {"notes": ["Of the 6.73 that the ions add to the mean permittivity, 0.99 comes from the vibration at 189 cm⁻¹ (kinetic energy 58% O and 37% Cu), 0.90 from that at 341 cm⁻¹ (73% O and 17% Ca) and 0.54 from that at 343 cm⁻¹ (87% O and 11% Ge). The lowest vibration that adds 0.1 or more is at 119 cm⁻¹ (41% O, 30% Cu, 17% Ge and 12% Ca), and adds 0.37. The polar vibrations' mean frequency, weighted by what each adds and taken over inverse squares, is 206 cm⁻¹.", "The lowest optical vibration's kinetic energy is 61% Ge and 37% O, and the highest one's 96% O.", "Where the gap without exact exchange is narrow or closed, as it is here, HSE06's electronic permittivity can be far off.", "The structure's symmetry forbids piezoelectricity.", "For comparison, the crystal was relaxed again and calculated wholly in PBEsol, with a U of 7 eV on Cu. Its volume there is 0.4% smaller. Its gap on the k-mesh is then 1.96 eV. That gives a mean electronic permittivity of 4.09 and a static one of 11.2, with the lowest vibration at 82 cm⁻¹. That relaxation, and any run in PBEsol with phonons or Berry phases, count in this record's times, but not in its values.", "The remaining notes are on the crystal's structure and ground state.", "Another structure of this formula, a measured one (COD 2100248) in space group P2_1/c, lies 12 meV per atom below the crystal.", "Without a U, the gap in r²SCAN of a compound with moments on an open d shell can be several times too narrow."]}, "run_times": {"this_property": ["r²SCAN finite-difference Γ-point phonons with their ground state (20 atoms, 108 k-points, spin-polarised): 45 min on 16 vCPUs (AMD EPYC).", "r²SCAN single point with Berry-phase polarisation, 31 runs (20 atoms, 252 k-points, spin-polarised): 3.8 to 6.2 min each on 16 vCPUs (AMD EPYC), summing to 2.4 h.", "HSE06 single point (20 atoms, 36 k-points, spin-polarised): 76 s on 16 vCPUs (AMD EPYC).", "HSE06 DFPT permittivity and Born charges with their ground state (20 atoms, 36 k-points, spin-polarised): 21 min on 32 vCPUs (AMD EPYC).", "PBEsol+U single point, 4 runs (20 atoms, spin-polarised): from 16 s (24 k-points, light settings) to 29 s (45 k-points) on 4 vCPUs (AMD EPYC), summing to 89 s.", "PBEsol+U single point (20 atoms, 168 k-points, spin-polarised): 27 s on 16 vCPUs (AMD EPYC).", "PBEsol+U search for the lowest filling of the orbitals, 2 runs (20 atoms, 12 k-points, spin-polarised, light settings): 17 to 35 s each on 4 vCPUs (AMD EPYC).", "PBEsol+U relaxation (20 atoms, 45 k-points, spin-polarised, 7 steps): 26 s on 16 vCPUs (AMD EPYC).", "PBEsol+U single point with band energies, 3 runs (20 atoms, 168 k-points, spin-polarised): from 25 s (bands at 17 k-points) to 48 s (bands at 88 k-points) on 16 vCPUs (AMD EPYC), summing to 1.8 min.", "PBEsol+U DFPT Γ-point phonons, permittivity and Born charges with their ground state (20 atoms, 60 k-points, further k-points of its own for the field's response, spin-polarised): 3.7 min on 16 vCPUs (AMD EPYC).", "Together these used 64 vCPU-hours."]}}